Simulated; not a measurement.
{"formula": "MgScGaO4", "space_group": "Imma", "property": "point defect", "of": {"defect": "Zr on Sc's site"}, "method": {"name": "HSE06 supercell at one k-point, with the atoms held where r²SCAN left them after a search in PBEsol, and corrected for its size", "program": "VASP 6.6.1, with our DFT code for the band gap and the permittivities, and pydefect 0.10.1 for the correction"}, "notes": ["Charges from +1 to −1 were calculated, in a supercell of 84 atoms whose images lie 10.3 Å apart. There, at one mean-value k-point, away from Γ, VASP relaxed ten defect structures with PBEsol, and then, with r²SCAN, the best at each charge that the defect held. A relaxation stops, often at its first step in the second functional, once it is predicted to gain under 4 meV more in the first or 8 meV in the second, and that gain is counted. One that runs out of steps may have up to 50 meV left. The size correction (after Kumagai and Oba) uses a static permittivity of 11.2 to 12.2 by axis.", "Only the nearest neighbours are listed, so longer bonds may be left out.", "The remaining notes are on the crystal's structure and ground state.", "The gap in r²SCAN is typically 20 to 30% too narrow, by our tests."], "caution": "Some of these results are doubtful; see the notes after them.", "values": {"host_band_gap_eV": 4.78, "stable_charges": [1, 0], "further_charges_may_be_stable": true, "transition_levels": [{"charges": "+1/0", "above_valence_band_eV": null, "below_conduction_band_eV": null}]}, "structure": {"cell": {"a": 5.943, "b": 6.068, "c": 8.454}, "sites": [["Mg", "4c", 0.25, 0.25, 0.25], ["Sc", "4a", 0, 0, 0], ["Ga", "4e", 0, 0.25, 0.6293], ["O", "8h", 0, 0.007, 0.2468], ["O", "8i", 0.2435, 0.25, 0.0031]], "relaxed_in": "r²SCAN", "starting_structure": "a calculated one from the Alexandria database"}, "ground_state": {"method": "r²SCAN", "program": "our DFT code", "energy_above_hull_meV_per_atom": 36, "magnetic_order": "none"}, "notes_on_the_results": {"notes": ["VASP then ran HSE06 on three of the defect's structures and on the perfect cell, with the atoms held. Those are the states that were stable in r²SCAN or might become so, with any other spin that lay lowest in PBEsol but that neither of the two could hold, and the hybrid hasn't tested any other charge. The valence-band top is the perfect cell's highest level, moved by r²SCAN's step from its k-point to the true top, and the gap of 4.8 eV is HSE06's by our DFT code.", "As the Fermi level rises through the gap, the defect's charge goes from +1 to 0. (+1/0) isn't settled: at a charge of 0, the study in r²SCAN, with self-interaction taken out, traps its electron, and the hybrid binds it less than that study does, and by under 0.6 eV if at all, on a structure from that study. It isn't known whether the defect can turn negative.", "Counting from the valence-band top, the study from r²SCAN's energies, in the same gap, has (+1/0) at 4.33 eV. That study's energy at a charge of 0 isn't plain r²SCAN's, whose self-interaction tends to spread a carrier. The trapped electron's energy is taken from its orbital, as calculated in the same structure without that carrier.", "At a charge of +1, it has 6 O at 2.09 Å, where Sc had 6 O at 2.09 Å.", "With self-interaction taken out, the study in r²SCAN traps an electron 0.45 eV from the conduction-band bottom, at a charge of 0. Methods can differ by half an eV or more on such a carrier, even on one structure.", "Where Zr has a partly filled d or f shell, its levels are less sure, since its structures and spins come from semilocal functionals, and a hybrid too can misplace such a shell. At a charge of −1 the extra electrons spread widely from each of the search's usual starting structures that settled in PBEsol, whose conduction band lies too low. So four distorted starting structures were relaxed again at a k-point where that band lies 0.49 eV higher. None gave a settled structure with those electrons localised in the gap. A DX centre isn't ruled out.", "These further numbers aren't settled. A state at a charge of 0 isn't counted, since a carrier is bound less than in r²SCAN with its self-interaction taken out. If it is counted, then by HSE06's own states, at +1 and 0, (+1/0) lies 0.01 eV below the conduction-band bottom.", "No starting structure put a second electron into the first one's distortion, so a state with two may lie lower than any here, which would deepen its level or add one.", "HSE06 often makes so wide a gap too narrow, by a few tenths of an eV or, in the widest, by over 2 eV, so levels may lie further from one edge or both than is given, and one just inside the true gap may be missed."], "on_the_method": {"known_error": "Twenty donors' levels were 0.13 eV from measured ones on average, but the eight deeper than 0.1 eV were 0.3 off and the worst 1.2."}}, "run_times": {"this_property": ["Our DFT code, r²SCAN single point (14 atoms, 4×4×4 k-mesh): 8 s on 4 vCPUs (Intel Xeon).", "Our DFT code, HSE06 single point with band energies (14 atoms, 45 k-points, bands at 2 k-points): 18 s on 16 vCPUs (AMD EPYC).", "Our DFT code, r²SCAN single point with band energies (14 atoms, 5×5×5 k-mesh, bands at 4 k-points): 10 s on 4 vCPUs (Intel Xeon).", "Our DFT code, r²SCAN DFPT Γ-point phonons, permittivity and Born charges with their ground state (14 atoms, 4×4×4 k-mesh, further k-points of its own for the field's response): 21 s on 16 vCPUs (AMD EPYC).", "pydefect, finite-size charge corrections, 17 runs: 1 to 2 s each on 4 vCPUs (AMD EPYC), summing to 30 s.", "Its runs, timed or not, include those on the perfect crystal, and the semilocal search for the defect's structures."]}}